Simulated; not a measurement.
{"formula": "ScAlTeO6", "space_group": "P-31c", "property": "electric field gradients and quadrupole couplings", "method": {"name": "r²SCAN", "program": "dft", "known_error": "In our tests on 74 crystals, 83 quadrupole couplings of various elements lay typically 10% from the measured ones, and within 25% four times in five, though small ones can be far off."}, "notes": ["The gradients are for atoms at rest. Vzz is the tensor's principal value of largest size. A coupling is the size of eQVzz/h, for the isotope's tabulated quadrupole moment Q (Stone, IAEA, INDC(NDS)-0833, 2021).", "Spin–orbit coupling is left out, which can move the gradients at and beside Te. In our tests it moved some heavy elements' by next to nothing, and Bi's in Bi₂Se₃ by over half.", "The remaining notes are on the crystal's structure and ground state.", "The gap in r²SCAN is typically 20 to 30% too narrow, by our tests."], "values": {"sites": {"Sc": {"Vzz_1e21_V_per_m2": -0.85, "asymmetry": 0.0, "isotope": "45Sc", "quadrupole_coupling_size_MHz": 4.51, "highest_NQR_line_MHz": 0.966}, "Al": {"Vzz_1e21_V_per_m2": 0.53, "asymmetry": 0.0, "Vzz_axis": "along c", "isotope": "27Al", "quadrupole_coupling_size_MHz": 1.89, "highest_NQR_line_MHz": 0.566}, "Te": {"Vzz_1e21_V_per_m2": 2.84, "asymmetry": 0.0}, "O": {"Vzz_1e21_V_per_m2": 10.3, "asymmetry": 0.7, "isotope": "17O", "quadrupole_coupling_size_MHz": 6.37, "highest_NQR_line_MHz": 1.77}}}, "structure": {"cell": {"a": 4.957, "c": 9.149}, "sites": [["Sc", "2b", 0, 0, 0], ["Al", "2c", "1/3", "2/3", 0.25], ["Te", "2d", "2/3", "1/3", 0.25], ["O", "12i", 0.0026, 0.355, 0.1361]], "relaxed_in": "r²SCAN", "starting_structure": "a calculated one from the Alexandria database"}, "ground_state": {"method": "r²SCAN", "program": "dft", "energy_above_hull_meV_per_atom": 24, "magnetic_order": "none"}, "notes_on_the_results": {"notes": ["By Löwdin's projections, Al's p orbital along the axis of Vzz holds 0.43 electrons, and the two across it 0.44 each on average. These counts move charge from anions to cations, so they compare only between sites with like neighbours, and to about 0.03 electron. In our tests an imbalance of under 0.2 electron followed the gradient poorly."]}, "run_times": {"this_property": ["r²SCAN single point with electric field gradients (18 atoms, 256 k-points): 13 s on 4 vCPUs (AMD EPYC).", "r²SCAN single point (18 atoms, 256 k-points): 12 s on 4 vCPUs (AMD EPYC).", "Together these used 1.7 vCPU-minutes."]}}